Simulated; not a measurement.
{"formula": "BaReH9", "space_group": "P6_3/mmc", "property": "phonon spectrum", "method": {"name": "harmonic phonons by finite displacements in r²SCAN", "program": "The DFT code for the forces and phonopy 4.13 for the interpolation, with our own scripts for the force constants and sums", "known_error": "In our tests of r²SCAN on insulators without moments, the highest optical frequency at Γ, without any longitudinal shift, was typically 1.3% from the measured one (91 crystals) and the entropy at 298 K 1.2% (62), with nine in ten within about 6 and 4%, but one soft polar mode was 30% too low."}, "notes": ["The force constants are from frozen waves at 4 distinct wavevectors, on a superlattice that is at least 10 Å across.", "The LO–TO splitting is from Born charges and ε∞ found by perturbation theory with r²SCAN.", "The sums over the modes are given whether or not the crystal survives to each temperature, and leave out anharmonicity and thermal expansion.", "An instability between the calculated wavevectors could be missed, as could a weak one to a uniform strain.", "The Debye temperature is that of a Debye spectrum with the same mean frequency, and can lie far from the usual one, which rests on the sound waves.", "The dispersion's lines are in the reciprocal axes of the conventional cell, and run from Γ up to the wave that doubles the primitive cell. A point with * is interpolated, which is least sure for the lowest branches, and can make a real mode imaginary. At ζ = 0 the longitudinal modes have their shift for that direction.", "The values leave out spin–orbit coupling.", "The remaining notes are on the crystal's structure and ground state.", "The gap in r²SCAN is typically 20 to 30% too narrow, by our tests.", "With spin–orbit coupling a gap in r²SCAN is usually too narrow, so it needn't be nearer the real one than the gap without."], "structure": {"cell": {"a": 5.202, "c": 9.664}, "sites": [["Ba", "2a", 0, 0, 0], ["Re", "2c", "1/3", "2/3", 0.25], ["H", "6h", 0.1493, 0.2986, 0.25], ["H", "12k", 0.4672, 0.9344, 0.1262]], "relaxed_in": "r²SCAN", "starting_structure": "a calculated one from the Materials Project"}, "values": {"has_imaginary_modes": false, "highest_frequency_cm-1": 2130, "optical_frequencies_at_gamma_cm-1": [60, 60, 61, 61, 80, 80, 95, 105, 128, 214, 222, 306, 306, 311, 311, 355, 355, 356, 356, 721, 721, 736, 736, 803, 834, 864, 868, 868, 869, 872, 872, 955, 958, 962, 962, 968, 970, 1035, 1035, 1037, 1037, 1107, 1107, 1107, 1107, 1866, 1881, 1881, 1910, 1910, 1921, 1930, 1930, 1954, 1954, 2003, 2006, 2084, 2084, 2087, 2087, 2127, 2130], "frequencies_at_zone_boundary_cm-1": {"A": [35, 35, 35, 35, 65, 65, 75, 75, 75, 75, 146, 146, 218, 218, 309, 309, 309, 309, 355, 355, 355, 355, 728, 728, 728, 728, 829, 829, 866, 866, 870, 870, 870, 870, 956, 956, 962, 962, 970, 970, 1036, 1036, 1036, 1036, 1107, 1107, 1107, 1107, 1892, 1892, 1892, 1892, 1920, 1920, 1945, 1945, 1945, 1945, 2004, 2004, 2086, 2086, 2086, 2086, 2129, 2129], "M": [38, 59, 66, 66, 69, 75, 78, 80, 92, 93, 96, 109, 244, 247, 311, 312, 319, 319, 342, 343, 370, 371, 721, 730, 751, 757, 806, 815, 865, 867, 870, 870, 870, 872, 956, 956, 967, 967, 968, 969, 1030, 1031, 1037, 1039, 1107, 1108, 1109, 1109, 1870, 1873, 1884, 1899, 1906, 1917, 1932, 1944, 1951, 1954, 1994, 1995, 2084, 2087, 2100, 2108, 2124, 2125], "L": [49, 49, 69, 69, 76, 76, 79, 79, 93, 93, 96, 96, 246, 246, 311, 311, 319, 319, 343, 343, 370, 370, 726, 726, 752, 752, 812, 812, 866, 866, 870, 870, 871, 871, 956, 956, 967, 967, 969, 969, 1030, 1030, 1038, 1038, 1107, 1107, 1109, 1109, 1868, 1868, 1893, 1893, 1911, 1911, 1943, 1943, 1949, 1949, 1995, 1995, 2086, 2086, 2104, 2104, 2124, 2124]}, "dispersion_cm-1": {"(ζ, 0, 0)": {"ζ = 0": [0, 0, 0, 60, 60, 61, 61, 80, 95, 105, 128, 130, 214, 222, 306, 306, 311, 311, 355, 355, 356, 356, 721, 736, 736, 747, 803, 834, 864, 868, 868, 869, 873, 873, 955, 958, 961, 962, 968, 970, 1035, 1035, 1037, 1037, 1107, 1107, 1107, 1107, 1866, 1881, 1907, 1910, 1910, 1921, 1930, 1930, 1953, 1953, 2003, 2006, 2084, 2087, 2087, 2095, 2127, 2130], "ζ = 1/4*": [30, 38, 57, 62, 63, 66, 72, 80, 91, 96, 112, 123, 230, 233, 308, 312, 312, 315, 349, 350, 362, 364, 721, 733, 744, 752, 803, 825, 865, 867, 869, 870, 872, 872, 955, 957, 965, 966, 968, 968, 1033, 1034, 1036, 1038, 1107, 1107, 1108, 1108, 1867, 1883, 1891, 1902, 1908, 1915, 1931, 1945, 1952, 1953, 1997, 2000, 2084, 2087, 2094, 2102, 2126, 2128], "ζ = 1/2": [38, 59, 66, 66, 69, 75, 78, 80, 92, 93, 96, 109, 244, 247, 311, 312, 319, 319, 342, 343, 370, 371, 721, 730, 751, 757, 806, 815, 865, 867, 870, 870, 870, 872, 956, 956, 967, 967, 968, 969, 1030, 1031, 1037, 1039, 1107, 1108, 1109, 1109, 1870, 1873, 1884, 1899, 1906, 1917, 1932, 1944, 1951, 1954, 1994, 1995, 2084, 2087, 2100, 2108, 2124, 2125]}, "(ζ, ζ, 0)": {"ζ = 0": [0, 0, 0, 60, 60, 61, 61, 80, 95, 105, 128, 130, 214, 222, 306, 306, 311, 311, 355, 355, 356, 356, 721, 736, 736, 747, 803, 834, 864, 868, 868, 869, 873, 873, 955, 958, 961, 962, 968, 970, 1035, 1035, 1037, 1037, 1107, 1107, 1107, 1107, 1866, 1881, 1907, 1910, 1910, 1921, 1930, 1930, 1953, 1953, 2003, 2006, 2084, 2087, 2087, 2095, 2127, 2130], "ζ = 1/3*": [64, 64, 66, 69, 76, 76, 84, 84, 85, 85, 88, 101, 250, 250, 314, 315, 317, 317, 344, 344, 369, 369, 729, 742, 745, 745, 809, 809, 866, 866, 868, 871, 872, 872, 956, 956, 967, 967, 969, 969, 1033, 1033, 1033, 1036, 1108, 1108, 1109, 1109, 1870, 1870, 1883, 1906, 1906, 1911, 1931, 1947, 1947, 1955, 1993, 1993, 2086, 2086, 2102, 2110, 2123, 2123], "ζ = 1/2": [38, 59, 66, 66, 69, 75, 78, 80, 92, 93, 96, 109, 244, 247, 311, 312, 319, 319, 342, 343, 370, 371, 721, 730, 751, 757, 806, 815, 865, 867, 870, 870, 870, 872, 956, 956, 967, 967, 968, 969, 1030, 1031, 1037, 1039, 1107, 1108, 1109, 1109, 1870, 1873, 1884, 1899, 1906, 1917, 1932, 1944, 1951, 1954, 1994, 1995, 2084, 2087, 2100, 2108, 2124, 2125]}, "(0, 0, ζ)": {"ζ = 0": [0, 0, 0, 60, 60, 61, 61, 80, 80, 105, 128, 153, 214, 222, 306, 306, 311, 311, 355, 355, 356, 356, 721, 721, 736, 736, 825, 834, 864, 868, 868, 869, 873, 873, 955, 958, 961, 962, 969, 970, 1035, 1035, 1037, 1037, 1107, 1107, 1107, 1107, 1881, 1881, 1910, 1910, 1919, 1921, 1930, 1930, 1953, 1953, 2003, 2006, 2084, 2084, 2087, 2087, 2127, 2130], "ζ = 1/4*": [18, 18, 34, 49, 49, 69, 69, 79, 79, 91, 136, 151, 216, 221, 307, 307, 311, 311, 355, 355, 356, 356, 723, 723, 733, 733, 826, 832, 864, 868, 868, 868, 872, 872, 955, 958, 962, 962, 969, 970, 1035, 1035, 1037, 1037, 1107, 1107, 1107, 1107, 1884, 1884, 1903, 1903, 1919, 1921, 1936, 1936, 1951, 1951, 2003, 2006, 2084, 2084, 2087, 2087, 2127, 2130], "ζ = 1/2": [35, 35, 35, 35, 65, 65, 75, 75, 75, 75, 146, 146, 218, 218, 309, 309, 309, 309, 355, 355, 355, 355, 728, 728, 728, 728, 829, 829, 866, 866, 870, 870, 870, 870, 956, 956, 962, 962, 970, 970, 1036, 1036, 1036, 1036, 1107, 1107, 1107, 1107, 1892, 1892, 1892, 1892, 1920, 1920, 1945, 1945, 1945, 1945, 2004, 2004, 2086, 2086, 2086, 2086, 2129, 2129]}}, "density_of_states": {"bin_width_cm-1": 200, "percent_of_modes": [18, 15, 0, 6, 21, 12, 0, 0, 0, 18, 10]}, "mean_frequency_cm-1": 969, "mean_frequency_by_element_cm-1": {"Ba": 79, "Re": 127, "H": 1162}, "debye_temperature_of_the_mean_frequency_K": 1859, "widest_gap_cm-1": 757, "branch_groups": [{"branches": 12, "range_cm-1": [0, 153], "kinetic_energy_percent": {"Ba": 50, "Re": 48}}, {"branches": 2, "range_cm-1": [214, 250], "kinetic_energy_percent": {"H": 100}}, {"branches": 4, "range_cm-1": [306, 319], "kinetic_energy_percent": {"H": 100}}, {"branches": 4, "range_cm-1": [342, 371], "kinetic_energy_percent": {"H": 100}}, {"branches": 4, "range_cm-1": [721, 757], "kinetic_energy_percent": {"H": 98}}, {"branches": 2, "range_cm-1": [803, 834], "kinetic_energy_percent": {"H": 98}}, {"branches": 6, "range_cm-1": [864, 873], "kinetic_energy_percent": {"H": 100}}, {"branches": 6, "range_cm-1": [955, 970], "kinetic_energy_percent": {"H": 100}}, {"branches": 4, "range_cm-1": [1030, 1039], "kinetic_energy_percent": {"H": 100}}, {"branches": 4, "range_cm-1": [1107, 1109], "kinetic_energy_percent": {"H": 100}}, {"branches": 6, "range_cm-1": [1866, 1921], "kinetic_energy_percent": {"H": 98}}, {"branches": 4, "range_cm-1": [1930, 1955], "kinetic_energy_percent": {"H": 100}}, {"branches": 2, "range_cm-1": [1993, 2006], "kinetic_energy_percent": {"H": 100}}, {"branches": 4, "range_cm-1": [2084, 2110], "kinetic_energy_percent": {"H": 99}}, {"branches": 2, "range_cm-1": [2123, 2130], "kinetic_energy_percent": {"H": 100}}], "zero_point_energy_meV_per_atom": 180.3, "vibrational_free_energy_meV_per_atom": {"50 K": 180, "100 K": 178, "200 K": 171, "298 K": 160, "600 K": 106, "1000 K": -4}, "vibrational_entropy_J_per_K_mol_atoms": {"50 K": 2.1, "100 K": 4.8, "200 K": 9.1, "298 K": 12.6, "600 K": 21.7, "1000 K": 31.0}, "isochoric_heat_capacity_J_per_K_mol_atoms": {"50 K": 3.1, "100 K": 5.0, "200 K": 7.6, "298 K": 10.0, "600 K": 16.1, "1000 K": 20.3}, "isochoric_specific_heat_at_298_K_J_per_g_K": 0.332, "mean_on_site_force_constant_N_per_m": {"Ba": 62, "Re": 1044, "H": 104}, "rms_displacement_along_one_axis_at_298_K_Å": {"Ba": 0.114, "Re": 0.099, "H": 0.195}, "rms_displacement_along_one_axis_at_0_K_Å": {"Ba": 0.042, "Re": 0.036, "H": 0.151}, "rms_displacement_by_axis_at_298_K_Å": {"Ba": {"c": 0.1, "perpendicular to c": 0.12}, "Re": {"c": 0.091, "perpendicular to c": 0.103}, "H": {"c": 0.182, "perpendicular to c": 0.201}}}, "measured": ["The measured highest Raman-active phonon that isn't an LO mode is 1991 cm⁻¹, at room temperature, by Raman spectroscopy, on a powder (Wanene, thesis, 2011).", "A measured frequency includes anharmonicity, which a harmonic one leaves out, and a mode that the measurement doesn't see can lie higher."], "ground_state": {"method": "r²SCAN", "program": "dft", "energy_above_hull_meV_per_atom": 0, "magnetic_order": "none"}, "notes_on_the_results": {"notes": ["The optical frequencies at Γ are without the shift of the longitudinal modes, which takes none above the highest.", "The zone's boundary is listed only where a wave doubles the cell. The softest mode there has 55% of its kinetic energy on Re and 43% on Ba, and moves the atoms mostly perpendicular to c."]}, "run_times": {"this_property": ["r²SCAN single point (22 atoms, 144 k-points): 16 s on 4 vCPUs (AMD EPYC).", "r²SCAN single point, 35 runs: from 10 s (22 atoms, 144 k-points) to 25 s (44 atoms, 72 k-points) on 16 vCPUs, summing to 10 min.", "r²SCAN DFPT permittivity and Born charges with their ground state (22 atoms, 75 k-points, further k-points of its own for the field's response): 10 s on 16 vCPUs (AMD EPYC).", "phonopy, phonon spectrum and thermal properties from given force constants (22 atoms): 5 s on 4 vCPUs (AMD EPYC).", "phonopy, phonon density of states from given force constants (22 atoms): 3 s on 4 vCPUs (AMD EPYC).", "phonopy, phonon dispersion from given force constants (22 atoms): 2 s on 4 vCPUs (AMD EPYC).", "Together these used 2.8 vCPU-hours."]}}